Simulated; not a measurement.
{"formula": "LiNbO3", "space_group": "R3c", "property": "phonon-limited carrier mobility", "of": {"carriers": "holes"}, "method": {"name": "Iterated Boltzmann equation with all phonons and electron–phonon matrix elements in PBEsol at the structure given, dipoles and quadrupoles included, on bands that our own script fitted to HSE06's, with spin–orbit coupling in the bands but not in the permittivities", "program": "ABINIT 10.8.3, and our DFT code for HSE06's bands"}, "notes": ["The conductivity mass is the harmonic mean over three axes.", "Values without an axis are means over directions.", "The acoustic phonons' share is that of the resistivity's mean over directions, on the coarser mesh of wavevectors.", "The remaining notes are on the crystal's structure and ground state.", "In a wide-gap oxide of Ti, V, Nb, Ta, Mo or W, the gap in r²SCAN is typically 0 to 15% below the measured edge of absorption, by our tests."], "caution": "Some of these results are doubtful; see the notes after them.", "values": {"drift_mobility_300K_cm2_per_V_s": 4.0, "drift_mobility_by_axis_300K_cm2_per_V_s": {"a": 4.9, "c": 2.2}, "weighted_mobility_300K_cm2_per_V_s": 48, "diffusion_coefficient_300K_cm2_per_s": 0.1, "momentum_relaxation_time_300K_fs": 6.9, "acoustic_branches_share_of_resistance_to_nearest_5_percent": 15, "conductivity_mass_300K_in_electron_masses": 3.1, "conductivity_mass_by_axis_300K_in_electron_masses": {"a": 2.5, "c": 5.3}, "density_of_states_mass_of_all_valleys_300K_in_electron_masses": 5.2, "effective_density_of_states_300K_1e19_per_cm3": 30, "modelled_seebeck_coefficient_at_1e18_per_cm3_300K_microvolt_per_K": 670, "modelled_highest_power_factor_300K_microwatt_per_cm_K2": 6.3, "electronic_permittivity": 4.6, "static_permittivity": 33.4, "highest_phonon_energy_meV": 110}, "structure": {"cell": {"a": 5.138, "c": 13.885}, "sites": [["Li", "6a", 0, 0, 0], ["Nb", "6a", 0, 0, 0.218], ["O", "18b", 0.0448, 0.3436, 0.281]], "relaxed_in": "r²SCAN", "starting_structure": "a measured one from the Crystallography Open Database"}, "measured": ["The measured static permittivity is 26.5, along c, at constant strain, at about 296 K, from the permittivity at constant stress, on a single crystal of nearly congruent composition (Kushibiki et al., Journal of Applied Physics, 2002).", "The measured static permittivity is 45, in the basal plane, at constant strain, at about 296 K, from the permittivity at constant stress, on a single crystal of nearly congruent composition (Kushibiki et al., Journal of Applied Physics, 2002).", "The measured electronic permittivity is 4.6, along c (quoted by Li et al., Scientific Reports, 2016).", "A static permittivity can change greatly with temperature where a phonon is soft."], "ground_state": {"method": "r²SCAN", "program": "our DFT code", "energy_above_hull_meV_per_atom": 0, "magnetic_order": "none"}, "notes_on_the_results": {"notes": ["The power factor isn't converged with the carriers' mesh of wavevectors.", "At their thermal speed the carriers would travel less than 0.5 nm between collisions, so transport in bands, which the calculation assumes, doesn't hold.", "Of the holes, 75% lie in two valleys near k = (0, 0, 0.5) in the cell's reciprocal vectors, 22% in twelve valleys near k = (0.21, 0.17, 0.04) in the cell's reciprocal vectors (77 meV further from the gap) and 3% in twelve valleys near k = (0.38, 0.33, 0.04) in the cell's reciprocal vectors (133 meV further from the gap). HSE06 can misplace one valley against another by 0.1 eV, which could change the mobility severalfold. The band nearest the gap holds 80% of the holes, and the next bands hold the rest. The valleys' places and number are PBEsol's.", "The permittivities are PBEsol's, with its gap widened by 1.48 eV, as much as HSE06 widens it between PBEsol's edges. 1/ε∞ − 1/ε₀, together with the polar phonons' energy, sets how strongly those of long wavelength scatter. At shorter wavelengths the scattering keeps more of PBEsol's own screening.", "The Seebeck coefficient and the power factor are from a model with these carriers alone, in which the conductivity is a power of the energy, fitted to the Boltzmann equation's solution. The power factor is the highest within the doping that the model covers, at about 4 × 10²⁰ per cm³. The model leaves out scattering by dopants, screening by their carriers, and phonon drag. In our tests on 19 samples of seven crystals, within the doping that it covers, it gave 0.3 to 1.4 times the measured Seebeck coefficients, and typically 0.8 times. It gave 1.2 to 6 times four measured power factors. Whether a crystal with so wide a gap can be doped that far isn't calculated. With a third as many wavevectors the power factor is 52% higher, so it isn't converged. On that mesh the mobility changes the other way, so the difference comes from the model's fitted exponent or the density-of-states mass.", "With PBEsol's own bands (conductivity mass 3.5 mₑ) and electronic permittivity (5.3), the mobility would be about 0.68 times as high. With a third as many wavevectors for the carriers, the mobility is 15% lower, so a finer mesh would probably raise it further. That is for the mean. The coarser mesh gives 3.8 in the basal plane and 2.5 along c.", "The holes are so heavy that they may be trapped as polarons and hop. Their mobility would then be far lower than this.", "So large a static permittivity rests on soft harmonic phonons, in a functional that didn't relax the structure, and may be far off. Seven such crystals got 0.5 to 4.7 times their measured values, and typically 1.2 times.", "The power factor's model takes all the valleys as one band. Where some lie a little further from the gap, as here, that can leave it too low, by as much as half."], "on_the_method": {"known_error": "It leaves out defects, dopants, polarons and two-phonon scattering, and our tests, in which ten mobilities came out 0.7 to 3.2 times those measured, had no carriers as slow as these."}}, "run_times": {"this_property": ["ABINIT, PBEsol search for band valleys with its ground state (10 atoms, bands with spin–orbit coupling): 20 min on 32 vCPUs (AMD EPYC).", "ABINIT, PBEsol DFPT electron–phonon coupling with its ground state and iterative Boltzmann mobilities (10 atoms, 3×3×3 q-mesh, k-meshes up to 14×14×14 near the band edge, bands with spin–orbit coupling): 5.1 h on 60 vCPUs (AMD EPYC)."]}}